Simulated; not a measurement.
{"formula": "NH4In(C2O4)2·2H2O", "space_group": "P6_222", "property": "band gap under pressure", "method": {"name": "r²SCAN+rVV10, from cells of slightly less and more volume with the shape and atoms relaxed, at 0 K", "program": "dft", "known_error": "In our tests of r²SCAN on nine mostly stiff crystals without moments, the gap's dE/d ln V was on average 1.0 eV from the measured one and its dE/dP 7 meV per GPa, though a soft crystal's error per GPa can be many times that."}, "notes": ["The remaining notes are on the crystal's structure and ground state.", "The gap in r²SCAN+rVV10 is typically 20 to 30% too narrow, by our tests."], "caution": "Some of these results are doubtful; see the notes after them.", "structure": {"cell": {"a": 8.958, "c": 11.408}, "sites": [["N", "3a", 0, 0, 0], ["H", "12k", 0.026, 0.1038, 0.281], ["H", "12k", 0.0997, 0.3585, 0.1787], ["In", "3c", 0.5, 0, 0], ["C", "6j", 0.2103, 0.4206, 0.5], ["C", "6j", 0.3099, 0.6198, 0.5], ["O", "6h", 0.2445, 0, 0.5], ["O", "12k", 0.0772, 0.3454, 0.5614], ["O", "12k", 0.2435, 0.5516, 0.7769]], "relaxed_in": "r²SCAN+rVV10", "starting_structure": "a calculated one from the Materials Project"}, "values": {"gap_slope_with_pressure_meV_per_GPa": -18.3, "gap_slope_with_log_volume_eV": 0.83, "least_direct_gap_slope_with_log_volume_eV": 0.53, "hydrostatic_bulk_modulus_GPa": 45.5}, "ground_state": {"method": "r²SCAN+rVV10", "program": "dft", "energy_above_hull_meV_per_atom": 42, "band_gap_eV": 4.02, "magnetic_order": "none"}, "notes_on_the_results": {"notes": ["With 2% less and more volume (steps of 0.02 in ln V), and the shape and atoms relaxed, the pressure changes by +0.95 and −0.87 GPa, which is a bulk modulus of 45.5 GPa. Each 1% of volume changes a by 0.31% and c by 0.38%.", "The r²SCAN+rVV10 gap changes by −18 meV when squeezed and by +16 meV when stretched, so dE/d ln V is 0.83 eV and dE/dP is −18.3 meV per GPa.", "The least direct gap changes by −12 meV when squeezed and by +9 meV when stretched, so its dE/d ln V is 0.53 eV and its dE/dP is −11.6 meV per GPa.", "A slope of under 1 eV in the volume is within the method's error, so even its sign is unsure."]}, "run_times": {"this_property": ["r²SCAN+rVV10 relaxation in a fixed cell, 7 runs (72 atoms, 100 k-points): from 26 s (2 steps) to 2.1 min (5 steps) on 16 vCPUs, summing to 8.5 min.", "r²SCAN+rVV10 single point with band energies, 3 runs (72 atoms, 18 k-points, bands at 26 k-points): 16 to 64 s each on 16 vCPUs, summing to 2.1 min.", "Together these used 2.8 vCPU-hours."]}}